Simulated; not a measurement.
{"formula": "NaInAs2O7", "space_group": "C2/c", "property": "effective masses", "method": {"name": "r²SCAN without spin–orbit coupling or phonons, as the bare bands' conductivity masses, averaged over each edge's carriers at 300 K", "program": "The DFT code and BoltzTraP2 26.3.1", "known_error": "We have no test on bands as narrow as its holes', whose masses depend strongly on the functional, and whose real carriers often hop as small polarons, while in our tests the electrons' masses of 12 semiconductors were 8% off HSE06's."}, "notes": ["A carrier's mass is the harmonic mean over directions.", "The distance to the next band is the least at one k-point, among the states within 0.1 eV of the edge.", "Values are capped at 50 mₑ. A heavier mass is only rough, and the interpolation's noise can make it far too light.", "Coordinates of k are in the reciprocal axes of the conventional cell.", "The remaining notes are on the crystal's structure and ground state.", "The gap in r²SCAN is typically 20 to 30% too narrow, by our tests."], "structure": {"cell": {"a": 10.313, "b": 8.715, "c": 13.946, "beta": 110.05}, "sites": [["Na", "8f", 0.0984, 0.1402, 0.1214], ["In", "8f", 0.1378, 0.2649, 0.6397], ["As", "8f", 0.1232, 0.4575, 0.4235], ["As", "8f", 0.1687, 0.0767, 0.8657], ["O", "8f", 0.0242, 0.0921, 0.8947], ["O", "8f", 0.0231, 0.4631, 0.6498], ["O", "8f", 0.0921, 0.2963, 0.478], ["O", "8f", 0.1756, 0.0963, 0.3157], ["O", "8f", 0.1923, 0.4025, 0.0197], ["O", "8f", 0.195, 0.2269, 0.8008], ["O", "8f", 0.2434, 0.4342, 0.3698]], "relaxed_in": "r²SCAN", "starting_structure": "a measured one from the Crystallography Open Database"}, "values": {"electron_mass_mₑ": 0.4, "electron_masses_by_direction_mₑ": {"at 20° from a": 0.38, "along b": 0.41, "at 20° from the normal to the ab plane": 0.42}, "electron_density_of_states_mass_mₑ": 0.4, "effective_density_of_conduction_states_at_300_K_per_cm3": 6.3e+18, "conduction_bottom_at": "Γ", "distance_to_the_next_conduction_band_eV": 0.93, "hole_mass_mₑ": 13, "hole_masses_by_direction_mₑ": {"at 2° from c": 5.0, "at 2° from the normal to the bc plane": 36, "along b": "over 50"}, "hole_density_of_states_mass_mₑ": 13, "effective_density_of_valence_states_at_300_K_per_cm3": 1.2e+21, "valence_top_at": "near k = (0, 0.37, 0)", "distance_to_the_next_valence_band_eV": 0.0}, "ground_state": {"method": "r²SCAN", "program": "dft", "energy_above_hull_meV_per_atom": 0, "magnetic_order": "none"}, "notes_on_the_results": {"notes": ["The valence band comes within 0.02 eV of its top at Γ too.", "Holes, whose edge lies at a point near k = (0, 0.37, 0): 4.98 mₑ at 2° from c, 36.1 at 2° from the normal to the bc plane and 150 along b, with a harmonic mean of 12.8. Their band comes within 0.02 eV of that edge at Γ, where the gap counts as direct. Their density-of-states mass, with all bands and valleys, is 13.3 mₑ. At the edge's own wavevector, the next band lies 0.15 eV lower. Among the states within 0.1 eV of the edge, that vertical distance falls to zero."]}, "run_times": {"this_property": ["r²SCAN single point with band energies, 7 runs (44 atoms, 24 k-points): from 9 s (bands at 1 k-point) to 2.0 min (bands at 320 k-points) on 16 vCPUs (AMD EPYC), summing to 7.7 min.", "BoltzTraP2, band interpolation and Boltzmann transport (44 atoms, 12 bands, 474 irreducible k-points): 18 s on 4 vCPUs (AMD EPYC).", "Together these used 2.1 vCPU-hours."]}}